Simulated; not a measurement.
{"formula": "ZnS", "space_group": "P6_3mc", "property": "surface energy and band edges", "of": {"face": "(1 0 -1 0)", "termination": "half a plane of Zn2S2, with Zn3S3 at 1.10 Å beneath it as cut"}, "method": {"name": "r²SCAN on a slab, with HSE06 for the band edges that are marked so", "program": "dft", "known_error": "In our tests on ten faces, ionisation energies were on average 0.4 eV off in HSE06 and 0.8 in r²SCAN, and up to 1.1 and 1.7 too low (MgO), and seven faces' affinities 0.3 and 0.4 eV off on average, and up to 0.9 and 1.2; the surface energy is untested."}, "notes": ["The band edges are the crystal's own, and leave out the face's states in the gap.", "The cut leaves half of one plane on each side, and a face that ends in a whole plane can have very different values.", "The cut breaks 10.5 Zn–S (2.33 Å) bonds per nm², for the two new faces together.", "The slab is bare and stoichiometric. A learned potential (PET-OMat) chose its cut and starting positions, from which r²SCAN relaxed it, with its middle held. A reconstruction may have been missed.", "The remaining notes are on the crystal's structure and ground state.", "The gap in r²SCAN is typically 20 to 30% too narrow, by our tests."], "caution": "Some of these results are doubtful; see the notes after them.", "values": {"surface_energy_J_per_m2": 0.89, "ionisation_energy_eV": 6.57, "electron_affinity_eV": 3.85, "ionisation_energy_hse06_eV": 7.03, "electron_affinity_hse06_eV": 3.64, "gap_at_face_eV": 0.12, "filled_surface_states_above_valence_top_eV": 2.43, "empty_surface_states_below_conduction_bottom_eV": 0.17, "tensile_surface_stress_averaged_over_directions_N_per_m": -0.1, "outer_atoms_move_out_from_slab_middle_A": {"Zn": -0.95, "S": 0.31}}, "measured": ["Measured on ZnS (phase not stated): electron affinity 3.82 eV (300 K).", "Measured on ZnS (cubic, F-43m): electron affinity 3.9 eV (298 K).", "Measured on ZnS (phase not stated): electron affinity 3.9 eV (300 K).", "Measured on ZnS (phase not stated): ionisation energy 7.5 eV (photothreshold).", "Measured on ZnS (phase not stated): ionisation energy 7.6 eV."], "structure": {"cell": {"a": 3.81, "c": 24.913}, "sites": [["Zn", "2a", 0, 0, 0], ["Zn", "2b", "1/3", "2/3", 0.1249], ["Zn", "2b", "1/3", "2/3", 0.3751], ["Zn", "2b", "1/3", "2/3", 0.75], ["S", "2a", 0, 0, 0.0937], ["S", "2b", "1/3", "2/3", 0.2186], ["S", "2b", "1/3", "2/3", 0.4688], ["S", "2b", "1/3", "2/3", 0.8438]], "relaxed_in": "r²SCAN", "starting_structure": "a measured one from the Crystallography Open Database", "slab": {"atoms": 96, "thickness_A": 19.8, "surface_cell": {"a": 3.81, "b": 24.91, "gamma": 90.0}}}, "ground_state": {"method": "r²SCAN", "program": "dft", "energy_above_hull_meV_per_atom": 0, "magnetic_order": "none"}, "notes_on_the_results": {"notes": ["Relaxing moves Zn atoms by up to 1.3 Å, so the values are of a face that has rearranged, and may no longer end as it was cut.", "Another cut of this face gives 0.85 J/m², as the mean of its two sides."]}, "run_times": {"this_property": ["The learned potential PET-OMat, first guess at the structure, which DFT may not use (16 atoms): 11 s on 4 vCPUs (AMD EPYC).", "The learned potential PET-OMat, screening and relaxations of candidate slabs, 5 runs: from 10 s (at most 128 atoms) to 5.0 min (at most 128 atoms, 12 faces) on 16 vCPUs, summing to 12 min.", "r²SCAN relaxation in a fixed cell (96 atoms, 3 k-points, cell with vacuum, 3 steps): 90 s on 4 vCPUs (AMD EPYC 9R45).", "r²SCAN relaxation in a fixed cell, 9 runs (cell with vacuum): from 39 s (64 atoms, 5 k-points, 5 steps) to 4.0 min (224 atoms, 2 k-points, 6 steps) on 16 vCPUs (AMD EPYC), summing to 17 min.", "r²SCAN single point, 5 runs: from 11 s (16 atoms, 40 k-points) to 4.3 min (96 atoms, 4 k-points, cell with vacuum) on 4 vCPUs, summing to 6.0 min.", "r²SCAN single point, 17 runs: from 23 s (96 atoms, 2 k-points, cell with vacuum) to 4.8 min (96 atoms, 45 k-points, cell with vacuum) on 16 vCPUs (AMD EPYC), summing to 26 min.", "r²SCAN single point with band energies, 5 runs (cell with vacuum): from 3.7 min (96 atoms, 16 k-points, bands at 15 k-points) to 17 min (224 atoms, 2 k-points, bands at 9 k-points) on 16 vCPUs (AMD EPYC), summing to 40 min.", "r²SCAN single point with band energies (16 atoms, 36 k-points, bands at 1 k-point): 7 s on 4 vCPUs (Intel Xeon).", "HSE06 single point (16 atoms, 36 k-points): 21 s on 16 vCPUs (AMD EPYC).", "HSE06 single point (96 atoms, 2 k-points, cell with vacuum): 16 min on 32 vCPUs (AMD EPYC).", "HSE06 single point, 2 runs (64 atoms, 5 k-points, cell with vacuum): 47 to 48 min each on 16 vCPUs (AMD EPYC).", "HSE06 single point, out of memory, 2 runs (144 atoms, 2 k-points, cell with vacuum): 76 to 99 s each on 16 vCPUs (AMD EPYC).", "Together these used 61 vCPU-hours.", "These runs were for 5 cuts of its faces together."]}}